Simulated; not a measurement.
{"material": "amorphous SiO₂/largely crystalline HfO₂ with an oxide layer of 75% Ti and 25% Yb", "family": "dipole layers between amorphous silica and largely crystalline hafnia", "design": {"dopant": "Ti", "codopant": "Yb", "share": 25}, "added_cations_1e14_per_cm2": {"Ti": 5.44, "Yb": 1.81}, "method": "Learned potentials made this structure. NEP89 quenched the two films, and PET-MAD relaxed them, and then, with every mass set to 25 u, melted the middle of the stack at 5000 K, held it at 3200 K for 4.5 ps, cooled it to 1400 K in 9 ps and then to 100 K, and relaxed it. r²SCAN in VASP at 420 eV (PAW, Γ point, dipole correction) then relaxed it for up to 12 steps, towards 0.12 eV/Å. Atoms tagged 0 stayed where the potentials put them, and those tagged 2 moved as one body. A threshold shift is the vacuum step of a blank, which is the same stack with a layer of HfO₂, less this stack's. The learned potential is poor for open 4f shells, so it melted Lu in place of Yb, and only the DFT relaxation tells the two apart. There Yb is trivalent, with its 4f electrons held in the core, so their levels are left out of the gap. Our DFT code has no PAW file of Eu, Gd or Yb with 4f in the core, so VASP calculated these cells. The undoped ones are our DFT code's.", "check_against_measurements": "This method missed its check: for six elements, differences between mean shifts were 0.32 V off, where 0.25 was allowed and predicting no change gives 0.44. That supports a large change's direction, and not its size. The other quantities are unchecked. Measured with Ti alone, in other stacks: about +0.25 V for 1 nm of its oxide (Maeng et al., Applied Physics Letters 96, 082905, 2010). No measured shift was compared for Yb.", "limits": "There is no silicon channel, gate metal or fixed charge, and the layer was put at the interface by hand. The potentials have no explicit long-range electrostatics. PET-MAD's energies favour large dipoles more than r²SCAN's do, so it probably exaggerates differences between layers. The slab's free faces can set its gap. The melt's height is fixed by an assumed volume for each oxide, which the added thickness mostly repeats.", "note": "This is one small glass. Its step scatters from glass to glass by 0.6 to 1.2 V, depending on the layer, so only the mean of many is a prediction. A state's shares are of its weight inside VASP's PAW spheres, and another division would give other shares.", "zero_of_the_shifts": "The blank only adds HfO₂ to HfO₂, which should shift nothing, yet its vacuum step lies 0.26 ± 0.05 V from that of the stack with no layer, for an unknown cause. So the zero of these shifts is unsure by about that much, and those from the blank were mostly more negative than the measured ones. This layer's mean shift is negative from the blank and positive from the stack with no layer, so the calculation doesn't show which way it moves a threshold.", "threshold_shift_of_all_cells_V": {"mean": -0.087, "standard_error": 0.07, "cells": 126, "mean_from_the_stack_with_no_layer": 0.182}, "r2SCAN": {"vacuum_step_hafnia_less_silica_eV": -2.372, "slab_gap_eV": 2.736, "highest_filled_state_shares": {"O": 0.94, "Si": 0.0, "Hf": 0.01, "Ti": 0.02, "Yb": 0.03}, "lowest_empty_state_shares": {"O": 0.1, "Si": 0.0, "Hf": 0.02, "Ti": 0.86, "Yb": 0.02}, "threshold_shift_V": 0.95, "largest_force_left_eV_per_angstrom": 0.15, "dopants": {"Ti": {"effective_coordination_number": 4.41, "oxygen_bond_angstrom": 1.896, "share_of_its_oxygens_on_Si": 0.32, "share_of_its_oxygens_on_Hf": 0.55}, "Yb": {"effective_coordination_number": 5.14, "oxygen_bond_angstrom": 2.19, "share_of_its_oxygens_on_Si": 0.18, "share_of_its_oxygens_on_Hf": 0.45}}, "Si_O_Si_bridges": 42, "oxygens_on_one_Si": 12, "O_O_bonds": 0}, "structure_from_the_learned_potentials": {"cell_angstrom": [10.5, 10.5, 29.0], "elements": "O O Si O O O O O O Si Si O Si Si Si O O O Si O O O Si O O O Si Si O O Si O O O Si O Si O O Si O O O O O Si O Si O Si Si O O Si Si Si O O O O O Si O O O O Si Si O O O O Hf Hf O Hf O O Hf O Hf O O Hf Hf O Hf O Hf O O O O O O Hf O O O O O Hf O Hf O O Hf Hf O O Hf O O O O O O O O O Hf O O O O Hf O O Hf Hf Hf O O Hf O Hf Hf O O O O O Hf O O O Ti O Yb O Ti O O Ti O O O Ti O O Ti Yb Ti O O O O", "tags": "10000100011111010100010000011110100100011101110110011100100100010010101011121212111122212122221111112211112121212221212212112212111122222222112211111111111111111111111", "positions_angstrom": [[5.241, 4.106, 10.22], [2.27, 1.735, 8.445], [4.449, 5.534, 6.247], [8.019, 7.15, 5.254], [8.524, 3.012, 6.479], [0.38, 4.534, 10.606], [5.318, 6.712, 5.506], [0.569, 9.319, 8.695], [6.514, 10.289, 7.745], [2.831, 0.803, 9.661], [2.466, 7.626, 11.929], [5.818, 8.646, 9.768], [9.022, 1.707, 12.434], [1.207, 0.014, 12.36], [6.81, 8.898, 8.562], [7.543, 1.222, 12.86], [5.598, 1.404, 5.882], [8.332, 9.042, 9.185], [6.651, 0.181, 6.147], [6.735, 7.722, 7.452], [9.37, 0.597, 7.898], [3.128, 4.791, 17.998], [8.494, 4.187, 7.592], [1.124, 5.967, 8.37], [9.398, 8.479, 6.945], [2.342, 7.92, 7.223], [1.857, 1.486, 6.857], [9.441, 3.92, 10.25], [1.527, 7.722, 18.303], [3.494, 3.455, 12.266], [8.074, 3.822, 14.134], [7.057, 4.287, 8.292], [3.862, 8.052, 11.244], [2.818, 5.676, 6.153], [5.484, 4.293, 8.637], [3.938, 1.802, 10.289], [4.62, 2.615, 6.38], [8.17, 0.663, 5.71], [8.886, 5.684, 7.175], [5.468, 7.99, 11.187], [1.855, 0.55, 10.961], [8.106, 7.001, 12.876], [1.88, 10.378, 6.625], [3.74, 4.487, 15.08], [9.098, 2.532, 11.019], [1.544, 5.384, 9.872], [4.791, 5.529, 7.842], [3.832, 3.404, 10.714], [6.009, 8.887, 12.421], [1.972, 9.331, 7.858], [1.638, 6.504, 6.904], [8.393, 5.125, 10.709], [9.317, 2.873, 13.584], [7.523, 5.819, 11.914], [9.27, 1.555, 6.575], [6.573, 7.714, 5.832], [1.748, 6.676, 10.844], [0.367, 1.914, 6.298], [4.869, 4.063, 5.647], [6.966, 2.969, 14.969], [4.868, 2.918, 7.981], [9.285, 6.987, 6.293], [3.149, 9.836, 8.85], [7.275, 4.59, 12.969], [9.59, 3.572, 8.62], [6.321, 9.27, 5.36], [4.526, 9.438, 16.424], [9.541, 9.507, 8.201], [10.146, 0.514, 12.393], [3.066, 2.214, 6.06], [2.787, 4.35, 9.834], [0.346, 6.641, 5.902], [6.794, 2.975, 17.037], [10.285, 1.626, 18.415], [10.478, 9.715, 15.909], [3.208, 0.722, 22.208], [6.682, 0.414, 20.118], [8.458, 9.814, 21.73], [5.072, 9.697, 19.606], [6.707, 7.408, 23.743], [3.195, 1.649, 18.304], [5.633, 9.558, 15.266], [10.384, 5.634, 19.962], [6.923, 8.204, 13.97], [10.208, 5.969, 22.22], [3.204, 4.595, 23.693], [8.461, 3.305, 23.316], [6.143, 6.494, 11.308], [4.959, 8.556, 23.314], [6.484, 4.949, 16.914], [1.459, 7.086, 21.927], [4.956, 1.84, 21.923], [4.958, 7.088, 21.925], [3.206, 9.846, 23.676], [2.978, 9.422, 15.888], [8.345, 9.642, 19.663], [4.828, 8.014, 17.256], [10.256, 3.077, 19.902], [8.044, 9.751, 14.524], [10.277, 0.413, 20.113], [10.206, 7.408, 23.742], [3.208, 5.969, 22.22], [3.295, 0.457, 20.003], [1.52, 4.255, 19.623], [5.275, 6.166, 19.009], [4.582, 10.489, 17.72], [6.707, 5.972, 22.217], [3.376, 6.932, 18.395], [10.212, 2.155, 23.736], [2.74, 1.574, 16.196], [8.458, 8.559, 23.314], [6.725, 8.489, 19.202], [8.463, 4.564, 21.737], [1.462, 1.839, 21.918], [1.453, 9.811, 21.729], [1.488, 2.79, 18.136], [6.71, 9.851, 23.686], [1.82, 0.64, 13.792], [4.963, 9.812, 21.73], [10.213, 4.598, 23.694], [1.41, 9.365, 19.59], [3.208, 2.152, 23.743], [6.731, 3.788, 19.742], [3.199, 3.056, 19.958], [4.953, 4.562, 21.737], [4.957, 3.305, 23.318], [1.322, 3.759, 15.103], [6.708, 4.598, 23.688], [4.798, 4.242, 19.541], [6.662, 6.782, 17.641], [8.648, 4.301, 19.626], [3.02, 5.744, 20.14], [8.456, 7.088, 21.925], [10.21, 0.72, 22.21], [6.708, 2.158, 23.739], [1.458, 8.555, 23.314], [6.708, 0.722, 22.211], [3.21, 7.406, 23.746], [10.207, 9.849, 23.685], [8.459, 1.839, 21.923], [8.18, 6.051, 18.723], [4.982, 2.728, 18.006], [1.461, 3.304, 23.316], [1.458, 4.56, 21.734], [0.493, 5.038, 17.19], [1.515, 8.899, 12.341], [6.602, 0.922, 14.503], [8.846, 0.137, 18.026], [3.191, 2.52, 14.083], [10.31, 1.835, 16.297], [3.936, 6.258, 14.656], [1.451, 0.2, 18.054], [7.252, 0.972, 16.3], [8.709, 9.866, 16.253], [8.681, 3.134, 17.863], [9.989, 8.453, 19.588], [4.963, 1.441, 14.272], [10.266, 3.625, 16.006], [8.911, 4.65, 15.26], [8.238, 8.088, 16.824], [1.635, 0.178, 15.756], [10.054, 6.928, 18.094], [2.299, 4.802, 16.371], [2.812, 6.557, 16.155], [5.629, 6.839, 14.76], [3.43, 8.463, 19.726], [2.909, 6.813, 13.281]]}, "structure_after_r2SCAN": {"cell_angstrom": [10.5, 10.5, 29.0], "elements": "O O Si O O O O O O Si Si O Si Si Si O O O Si O O O Si O O O Si Si O O Si O O O Si O Si O O Si O O O O O Si O Si O Si Si O O Si Si Si O O O O O Si O O O O Si Si O O O O Hf Hf O Hf O O Hf O Hf O O Hf Hf O Hf O Hf O O O O O O Hf O O O O O Hf O Hf O O Hf Hf O O Hf O O O O O O O O O Hf O O O O Hf O O Hf Hf Hf O O Hf O Hf Hf O O O O O Hf O O O Ti O Yb O Ti O O Ti O O O Ti O O Ti Yb Ti O O O O", "tags": "10000100011111010100010000011110100100011101110110011100100100010010101011121212111122212122221111112211112121212221212212112212111122222222112211111111111111111111111", "positions_angstrom": [[5.247, 4.11, 10.218], [2.27, 1.735, 8.445], [4.449, 5.534, 6.247], [8.019, 7.15, 5.254], [8.524, 3.012, 6.479], [0.427, 4.58, 10.606], [5.318, 6.712, 5.506], [0.569, 9.319, 8.695], [6.514, 10.289, 7.745], [2.862, 0.792, 9.633], [2.574, 7.581, 11.887], [5.84, 8.654, 9.781], [9.09, 1.619, 12.325], [1.219, -0.108, 12.248], [6.81, 8.898, 8.562], [7.575, 1.185, 12.622], [5.598, 1.404, 5.882], [8.335, 9.039, 9.184], [6.651, 0.181, 6.147], [6.735, 7.722, 7.452], [9.37, 0.597, 7.898], [3.213, 4.595, 17.704], [8.494, 4.187, 7.592], [1.124, 5.967, 8.37], [9.398, 8.479, 6.945], [2.342, 7.92, 7.223], [1.857, 1.486, 6.857], [9.512, 3.934, 10.226], [1.656, 7.521, 17.976], [3.46, 3.481, 12.173], [8.04, 3.728, 14.004], [7.057, 4.287, 8.292], [3.966, 8.146, 11.335], [2.818, 5.676, 6.153], [5.484, 4.293, 8.637], [3.98, 1.77, 10.269], [4.62, 2.615, 6.38], [8.17, 0.663, 5.71], [8.886, 5.684, 7.175], [5.562, 8.0, 11.213], [1.882, 0.507, 10.911], [8.204, 6.848, 12.831], [1.88, 10.378, 6.625], [3.854, 4.264, 14.86], [9.249, 2.542, 11.002], [1.607, 5.358, 9.823], [4.791, 5.529, 7.842], [3.835, 3.38, 10.638], [6.209, 8.784, 12.455], [1.972, 9.331, 7.858], [1.638, 6.504, 6.904], [8.427, 5.106, 10.621], [9.338, 2.72, 13.587], [7.55, 5.752, 11.827], [9.27, 1.555, 6.575], [6.573, 7.714, 5.832], [1.953, 6.634, 10.754], [0.367, 1.914, 6.298], [4.869, 4.063, 5.647], [6.951, 2.827, 14.787], [4.868, 2.918, 7.981], [9.285, 6.987, 6.293], [3.149, 9.836, 8.85], [7.271, 4.466, 12.811], [9.59, 3.572, 8.62], [6.321, 9.27, 5.36], [4.617, 9.291, 16.162], [9.541, 9.507, 8.201], [10.166, 0.399, 12.278], [3.066, 2.214, 6.06], [2.79, 4.263, 9.706], [0.346, 6.641, 5.902], [6.901, 2.756, 16.866], [10.418, 1.447, 18.102], [10.604, 9.404, 15.693], [3.352, 0.515, 21.831], [6.798, 0.191, 19.759], [8.602, 9.607, 21.352], [5.202, 9.445, 19.236], [6.85, 7.202, 23.365], [3.319, 1.467, 18.017], [5.778, 9.43, 15.074], [10.513, 5.457, 19.581], [7.142, 8.065, 13.989], [10.351, 5.762, 21.842], [3.348, 4.388, 23.316], [8.605, 3.098, 22.938], [6.178, 6.468, 11.269], [5.103, 8.35, 22.936], [6.514, 4.704, 16.645], [1.603, 6.879, 21.55], [5.1, 1.633, 21.545], [5.102, 6.881, 21.547], [3.349, 9.639, 23.299], [3.083, 9.259, 15.624], [8.461, 9.446, 19.314], [4.922, 7.902, 17.056], [10.372, 2.898, 19.58], [8.195, 9.754, 14.234], [10.424, 0.214, 19.768], [10.35, 7.201, 23.365], [3.352, 5.762, 21.842], [3.418, 0.254, 19.683], [1.652, 4.06, 19.291], [5.403, 5.979, 18.668], [4.684, 10.349, 17.441], [6.851, 5.765, 21.839], [3.493, 6.737, 18.086], [10.355, 1.948, 23.358], [2.867, 1.41, 15.948], [8.602, 8.352, 22.937], [6.89, 8.282, 18.829], [8.607, 4.357, 21.359], [1.606, 1.632, 21.54], [1.597, 9.604, 21.352], [1.602, 2.601, 17.838], [6.854, 9.644, 23.308], [1.848, 0.519, 13.648], [5.107, 9.605, 21.353], [10.356, 4.391, 23.316], [1.53, 9.157, 19.243], [3.352, 1.945, 23.365], [6.901, 3.561, 19.222], [3.329, 2.885, 19.64], [5.097, 4.355, 21.359], [5.101, 3.098, 22.94], [1.403, 3.54, 14.772], [6.852, 4.391, 23.31], [4.92, 4.055, 19.161], [6.735, 6.555, 17.219], [8.82, 4.15, 19.213], [3.161, 5.55, 19.8], [8.6, 6.881, 21.548], [10.354, 0.513, 21.832], [6.852, 1.951, 23.361], [1.602, 8.348, 22.936], [6.852, 0.516, 21.833], [3.354, 7.199, 23.368], [10.351, 9.642, 23.307], [8.603, 1.632, 21.545], [8.34, 5.868, 18.228], [5.052, 2.532, 17.705], [1.604, 3.097, 22.938], [1.602, 4.353, 21.357], [0.582, 4.84, 16.811], [1.524, 8.783, 12.259], [6.659, 0.8, 14.248], [8.969, -0.018, 17.72], [3.253, 2.326, 13.87], [10.486, 1.543, 15.975], [4.13, 6.038, 14.464], [1.571, 0.011, 17.736], [7.32, 0.851, 16.079], [8.839, 9.751, 15.948], [8.901, 2.954, 17.479], [10.092, 8.27, 19.14], [5.003, 1.214, 13.926], [10.302, 3.364, 15.607], [8.926, 4.564, 15.083], [8.18, 7.93, 16.244], [1.7, 0.011, 15.566], [10.197, 6.758, 17.633], [2.363, 4.586, 16.073], [2.976, 6.353, 15.917], [5.813, 6.677, 14.783], [3.53, 8.27, 19.412], [3.031, 6.704, 13.193]]}, "run_times": ["melt and quench of 2 cells with the learned potential PET-MAD, 64 runs (167 atoms): 2,597 to 5,814 s each on 4 vCPUs (AMD EPYC, Intel Xeon).", "r²SCAN relaxation in VASP, 128 runs (167 atoms): 1,083 to 16,173 s each on 16 vCPUs (AMD EPYC, Intel Xeon).", "HSE06 single point in VASP, 4 runs (167 atoms): 1,856 to 2,210 s each on 16 vCPUs (AMD EPYC, Intel Xeon)."]}